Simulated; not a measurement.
{"formula": "Ba6PdAu", "space_group": "P-31c", "property": "Mössbauer parameters", "of": {"nucleus": "197Au"}, "method": {"name": "r²SCAN", "program": "dft", "known_error": "Those of linear gold(I) were 11 to 38% too small, and those of square-planar gold(III) up to 1.9 mm/s off, most of all where the measured one is near zero. These runs use the DFT code's usual PAW data, as the ground state did."}, "notes": ["The hyperfine field rests on the calculated magnetic order, leaves out its orbital and dipolar parts, which can be as large, and isn't given as a value. It has hardly been tested at this nucleus, and may be several times off.", "Spin–orbit coupling is left out, which can move the gradients at and beside Au. In our tests it moved some heavy elements' by next to nothing, and Bi's in Bi₂Se₃ by over half.", "The gradients are those of the magnetic state, whose order, uneven filling of the orbitals or slight distortion can give a site a gradient or an asymmetry that the structure's symmetry forbids.", "The line was fitted to shifts from −1.47 to +2.45 mm/s, so one outside that range may be further off.", "The remaining notes are on the crystal's structure and ground state.", "r²SCAN can give a metal moments that are too large, or that the real one lacks, and can choose the wrong order."], "caution": "The crystal's structure or ground state is in some doubt; see the notes after the results.", "structure": {"cell": {"a": 7.972, "c": 15.245}, "sites": [["Ba", "12i", 0.0054, 0.3276, 0.1226], ["Pd", "2b", 0, 0, 0], ["Au", "2c", "1/3", "2/3", 0.25]], "relaxed_in": "r²SCAN", "starting_structure": "a calculated one from the Alexandria database"}, "values": {"sites": {"Au": {"isomer_shift_mm_per_s": null, "quadrupole_splitting_mm_per_s": 0.2, "Vzz_1e21_V_per_m2": 1.9, "asymmetry": 0, "Vzz_axis": "along c", "contact_hyperfine_field_T": null}}}, "ground_state": {"method": "r²SCAN", "program": "dft", "energy_above_hull_meV_per_atom": null, "magnetic_order": "ferromagnetic", "kind_of_order_is_decided_in_this_method": false}, "notes_on_the_results": {"notes": ["The parameters are for atoms at rest. Velocities are for the γ ray of 77.3 keV. The splitting has the sign of eQVzz, for the ground level's tabulated quadrupole moment Q of +547 mb (Stone, IAEA, INDC(NDS)-0833, 2021).", "At Au the isomer shift comes out as +8.61 mm/s.", "At Au the calculation gives a contact hyperfine field of +12.0 T, counted as positive along the crystal's net spin moment.", "The isomer shift is against a source in Pt, from the density at the nucleus by a straight line that is fitted to the measured shifts of 12 sites. It misses those by nearly a fifth of their range, so the shift isn't given as a value.", "The remaining notes are on the crystal's structure and ground state.", "The magnetic order is undecided, since no order with opposed spins was tried.", "We don't give the energy above the hull, which is in doubt."]}, "run_times": {"this_property": ["r²SCAN single point with electric field gradients (16 atoms, 320 k-points, spin-polarised): 3.8 min on 16 vCPUs (Intel Xeon).", "r²SCAN single point with electric field gradients on a coarser k-mesh as a check (16 atoms, 150 k-points, spin-polarised): 2.8 min on 16 vCPUs (Intel Xeon).", "Together these used 1.8 vCPU-hours."]}}